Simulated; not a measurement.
{"formula": "CoMnSeO6", "space_group": "C2/c", "property": "orbital make-up of the electronic states", "method": {"name": "r²SCAN+U (U = 2.3 eV on Co and 1.7 eV on Mn), with Löwdin's projections of the states", "program": "our DFT code", "known_error": "In our tests on eleven compounds of Cr to Ni, VASP's U, which acts on other orbitals than our DFT code's, gave the d states 1 to 9 points more of the valence edge, in one made the lowest empty state another band's, and moved the d states' centre up by up to 0.4 eV and the anion's p down by up to 0.6 in the five where those were compared, while another choice of orbitals often changes a share by 10 to 60% of itself."}, "notes": ["Our DFT code projects the states on free atoms' orbitals, made orthogonal by Löwdin's method, and our own script averages over energy, so counts and shares are approximate.", "A shell's centre is the mean energy of the middle 80% of its filled states, over all its element's atoms, and its marks are the means around their 10% and 90% points. Its count includes its share of the bonds, so a formally empty shell has one too.", "What a shell has below the lowest energy that is counted, as in the 2s bands of N, O and F, is left out, so its count can be short.", "Energies are from the valence-band top, and states are counted down to −12 eV. A shell may have gaps between its marks, so its centre is a mean and needn't be a level. Weight in a distant band can pull a mark far out, and the centre too.", "The U lowers the filled states of the shell that it acts on and raises the empty ones, so these figures depend on its size.", "The shares of the highest filled and the lowest empty state are means over any states that are degenerate with them. Those within 0.3 eV can differ, since a flatter band nearby can outweigh that state.", "The rest of the states lies in shells that aren't named, such as most elements' outer s, or in no orbital, as between the atoms. Most metals' empty p shells aren't projected on, so their neighbours' counts and shares take in part of that weight.", "These states are calculated without spin–orbit coupling, which would split Se 4p.", "The remaining notes are on the crystal's structure and ground state.", "In our tests on oxides, the gap in r²SCAN with a U missed measured ones by 0.5 eV on average, and was about as often too wide as too narrow.", "r²SCAN+U can choose the wrong magnetic order, or give one to a crystal that really has none.", "With a U, an order of the d orbitals can distort a crystal far more than it really does."], "caution": "The crystal's structure or ground state is in some doubt; see the notes after the results.", "structure": {"cell": {"a": 4.844, "b": 8.116, "c": 8.757, "beta": 94.13}, "sites": [["Co", "4e", 0, 0.3319, 0.25], ["Mn", "4a", 0, 0, 0], ["Se", "4e", 0, 0.6627, 0.25], ["O", "8f", 0.1305, 0.4946, 0.6365], ["O", "8f", 0.158, 0.1806, 0.635], ["O", "8f", 0.1752, 0.1741, 0.1314]], "relaxed_in": "r²SCAN+U (U = 2.3 eV on Co and 1.7 eV on Mn)", "starting_structure": "a calculated one from the Alexandria database"}, "values": {"filled_shells": {"Co 3d": {"electrons_per_atom": 7.1, "centre_eV": -2.51, "lower_mark_eV": -5.3, "upper_mark_eV": -0.6}, "Mn 3d": {"electrons_per_atom": 4.9, "centre_eV": -3.87, "lower_mark_eV": -6.0, "upper_mark_eV": -1.3}, "Se 4p": {"electrons_per_atom": 1.4, "centre_eV": -7.28, "lower_mark_eV": -8.0, "upper_mark_eV": -4.2}, "O 2p": {"electrons_per_atom": 4.9, "centre_eV": -3.64, "lower_mark_eV": -7.2, "upper_mark_eV": -0.9}}, "shares_within_0.3_eV_of_the_valence_band_top_percent": {"O 2p": 66, "Co 3d": 24, "Mn 3d": 8, "the rest": 2}, "shares_within_0.3_eV_of_the_conduction_band_bottom_percent": {"Mn 3d": 47, "O 2p": 36, "Co 3d": 6, "Se 4p": 1, "the rest": 9}, "shares_of_the_highest_filled_state_percent": {"O 2p": 67, "Co 3d": 20, "Mn 3d": 11, "the rest": 2}, "shares_of_the_lowest_empty_state_percent": {"Mn 3d": 52, "O 2p": 34, "Co 3d": 3, "Se 4p": 1, "the rest": 10}, "other_spins_edge_below_the_valence_band_top_eV": 0.14, "other_spins_edge_above_the_conduction_band_bottom_eV": 1.76, "top_and_bottom_have_opposite_spins": false}, "ground_state": {"method": "r²SCAN+U", "program": "our DFT code", "energy_above_hull_meV_per_atom": 119, "magnetic_order": "ferromagnetic", "kind_of_order_is_decided_in_this_method": false}, "notes_on_the_results": {"notes": ["The remaining notes are on the crystal's structure and ground state.", "The crystal's relaxation began in space group P-31c with 18 atoms in the primitive cell, and didn't keep that symmetry.", "The gap depends on the magnetic order: on the k-points of the final runs in r²SCAN+U, an order with opposed spins at +15.1 meV per Mn has a gap about 0.5 eV wider than the given order's.", "The electrons with a U may settle in several states, and this is the lowest that a search found in this cell."]}, "run_times": {"this_property": ["Our DFT code, r²SCAN+U single point with density of states (18 atoms, 196 k-points, 1,372-point k-mesh for the density of states, spin-polarised): 1.7 min on 16 vCPUs (AMD EPYC)."]}}